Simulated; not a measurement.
{"formula": "Sc12Ir3Br16", "space_group": "P-1", "property": "magnetic ground state among collinear orders", "method": {"name": "r²SCAN+rVV10", "program": "dft", "known_error": "On oxides and halides that come out as metals without a U in our tests, it told rightly whether a magnet has a net moment or is an antiferromagnet in 25 of 44, and gave moments to 32 of 38 that have no magnetic order. Its competing phases and elements may have used any of our builds. Put on one zero, their energies agreed within 0.13 meV per atom in nine of ten, but about one magnetic run in fifty ended in another state."}, "notes": ["The moments are spins alone, and a site's is that within a sphere whose radius is about 0.4 of its atom's shortest bond.", "A label such as Sc1 counts that element's sites, in the structure's order.", "The values with spin–orbit coupling rest on a further run, with no atom moved and the spins started along c. All the others leave it out.", "The ground state's band edges weren't searched for again with spin–orbit coupling, so its gap with that may be too wide. The ground state's two gaps alone don't show whether spin–orbit coupling has inverted the bands.", "Without a U, r²SCAN+rVV10 can turn an insulating oxide or halide with moments into a metal.", "r²SCAN+rVV10 can give a metal moments that are too large, or that the real one lacks, and can choose the wrong order."], "caution": "Some of these results are doubtful; see the notes after them.", "values": {"magnetic_order": "ferromagnetic", "kind_of_order_is_decided_in_this_method": false, "net_moment_μB_per_formula_unit": 1.0, "magnetisation_T": 0.014, "site_moments_μB": {"Sc1": 0.03, "Sc2": 0.04, "Sc3": 0.04, "Sc4": 0.03, "Sc6": 0.1}, "spin_polarisation_at_fermi_level_percent": -97, "whole_band_gap_of_the_insulating_spin_eV": 1.11, "with_spin_orbit": {"net_spin_moment_μB_per_formula_unit": 0.67}, "without_it_on_the_same_k_points": {"net_spin_moment_μB_per_formula_unit": 1.0}, "list_of_orders": [{"order": "parallel spins", "energy_meV_per_magnetic_atom": 0}, {"order": "no moments", "energy_meV_per_magnetic_atom": 33}]}, "structure": {"cell": {"a": 8.873, "b": 10.497, "c": 11.184, "alpha": 116.48, "beta": 102.13, "gamma": 101.84}, "sites": [["Sc", "2i", 0.0771, 0.7451, 0.844], ["Sc", "2i", 0.1379, 0.0367, 0.811], ["Sc", "2i", 0.2247, 0.9637, 0.1893], ["Sc", "2i", 0.286, 0.2564, 0.1561], ["Sc", "2i", 0.3947, 0.8401, 0.7477], ["Sc", "2i", 0.4546, 0.7902, 0.0236], ["Ir", "1a", 0, 0, 0], ["Ir", "2i", 0.3405, 0.0004, 0.999], ["Br", "2i", 0.0637, 0.7441, 0.5947], ["Br", "2i", 0.0771, 0.914, 0.3552], ["Br", "2i", 0.1621, 0.6569, 0.0369], ["Br", "2i", 0.1989, 0.4963, 0.296], ["Br", "2i", 0.3107, 0.3429, 0.9571], ["Br", "2i", 0.331, 0.569, 0.739], ["Br", "2i", 0.4009, 0.2574, 0.4053], ["Br", "2i", 0.4453, 0.0655, 0.6838]], "relaxed_in": "r²SCAN+rVV10", "starting_structure": "a calculated one from the Materials Project"}, "ground_state": {"method": "r²SCAN+rVV10", "program": "dft", "energy_above_hull_meV_per_atom": 0}, "notes_on_the_results": {"notes": ["By their coarse meshes of k-points, the list's energies can be several meV off.", "The polarisation is averaged over about 0.1 eV, and is negative since it favours the minority spin.", "The magnetic order is undecided, since a rougher run with opposed spins, which are slight within the atomic spheres, ended near or below parallel spins and wasn't followed up. The values are for the lowest of the other states.", "No state is clearly lower than this one, of those found from seven collinear starts. The list's distances and energies, per magnetic atom, are from rougher runs with fewer k-points, on the structure relaxed from parallel spins. With the two compared states relaxed and with the full k-points, the best other state lies 32 meV per magnetic atom higher. Most of the moment lies outside the spheres of the atoms that count as magnetic, so these energies aren't couplings between those atoms' spins. One rougher run, whose opposed spins are slight within the atomic spheres, ended 1.0 meV per magnetic atom above parallel spins, and isn't counted among the other states. So parallel spins may lead by less or not at all. The atoms that count as magnetic here are 1/6 of the Sc.", "The ground state's Fermi level lies less than 0.1 eV below a gap of about 0.9 eV, with 1 hole between them for every 31 atoms. It is a half-metal, with its gap in the majority spin."]}}